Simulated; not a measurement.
{"material": "amorphous Ge₂₈Te₄₇S₂₅", "family": "selector and phase-change alloys", "design": {"base": "Te", "second": "Ge", "second_percent": 28, "third": "S", "third_percent": 25, "fourth": null, "fourth_percent": 0}, "nominal_atomic_percent": {"Ge": 28.0, "S": 25.0, "Te": 47.0}, "method": "One cell of this glass, which learned potentials quenched from the melt and DFT then relaxed. One cell's values scatter about the glass's. The melts were cooled under a load, which was chosen to bring six trial glasses near their measured densities. So fast a quench leaves more disorder than a real glass has, and the composition may really crystallise or unmix. VASP then calculated the cells in r²SCAN+rVV10 at one k-point, without spin. A cell counts as relaxed if no force is over 0.15 eV/Å. A learned potential proposes how the ions follow a strain or a field, and directions in which it slides are pinned. That can leave one cell's modulus a fifth too high. The moduli are Voigt's averages, an upper bound. Neighbours are counted within 0.4 Å of the sum of their covalent radii but not across four-membered rings, and their means are over the atoms. The mean bond length averages each kind of bond's median. The formation energy is from the elements' crystals and molecules, whose runs had their own cutoff and k-meshes, with no correction. The electrons' responses are plain r²SCAN's. The spectrum is of independent electrons on a finer mesh, with the empty bands raised by HSE06's shift. Tauc's line is fitted where α is 100,000 to 400,000 per cm. The index is at 1550 nm, from that spectrum alone. The index leaves out the defects' absorption, below the Tauc gap or under 0.25 eV in r²SCAN. A nearly gapless cell's index can be a fifth from the others'.", "check_against_measurements": {"summary": "Against measurements on chalcogenide films and glasses, this method's mean error, and its root-mean-square error in a change, were: density 3% low and 4% (32 cases, and 1 with no value); Young's modulus 14% low and 20% (32 cases); index 7% high and 11% (18 cases); dielectric constant κ 4% high and 24% (8 cases, and 2 with no value); Tauc gap 22% low and 29% (27 cases). Over amorphous materials of all sorts, they were 1% high and 2% for 50 bond lengths, and 1% high and 13% for 53 coordination numbers. Between like materials the Tauc gap did no better than predicting no change. There were too few cases to judge dielectric constant κ. No formation energy or thermal conductivity was compared.", "properties": {"density": {"bar": "met", "least_change_taken_as_resolved": "10%"}, "Young's modulus": {"bar": "missed, with an error in a change of 20%, against a bar of 13% and 44% for predicting no change", "least_change_taken_as_resolved": "22%"}, "refractive index": {"bar": "missed, with an error in a change of 11%, against a bar of 3.5% and 22% for predicting no change", "least_change_taken_as_resolved": "13%"}, "mean bond length": {"bar": "missed, with an error in a change of 2.7% among films, against a bar of 2% and 22% for predicting no change", "least_change_taken_as_resolved": "4%"}, "mean coordination number": {"bar": "missed, with an error in a change of 13% (15% among films), against a bar of 10% and 69% for predicting no change", "least_change_taken_as_resolved": "17%"}}, "failed": {"Tauc gap, between like materials": "an error in a change of 29%, against a bar of 9% and 24% for predicting no change"}}, "atoms_in_the_cell": {"Ge": 28, "S": 25, "Te": 47}, "density_g_per_cm3": 4.568, "youngs_modulus_gpa": 20.202, "mean_coordination": 2.6, "mean_bond_length_angstrom": 2.514, "formation_energy_ev_per_atom": -0.055, "static_dielectric_constant": 15.497, "refractive_index": 3.53, "tauc_gap_ev": 0.743, "bulk_modulus_gpa": 13.166, "shear_modulus_gpa": 8.118, "electronic_dielectric_constant": 10.613, "hse06_gap_between_levels_at_gamma_ev": 0.787, "failures": [], "structure_from_the_learned_potential": {"cubic_cell_side_angstrom": 14.781, "positions_angstrom": {"Ge": [[11.253, 3.671, 6.975], [13.294, 1.923, 1.068], [4.858, 2.898, 1.963], [9.039, 4.68, 14.67], [3.193, 2.458, 7.298], [10.65, 0.089, 8.269], [2.086, 13.991, 5.633], [13.51, 3.053, 4.351], [6.736, 13.922, 11.804], [9.37, 6.549, 6.281], [4.642, 6.343, 2.102], [2.301, 9.151, 1.969], [7.444, 7.355, 14.367], [12.704, 12.736, 9.559], [14.711, 9.448, 9.08], [1.889, 6.366, 8.174], [3.291, 13.816, 11.423], [0.074, 7.89, 14.384], [9.354, 12.772, 4.83], [12.232, 4.082, 12.749], [6.857, 8.719, 7.635], [6.917, 6.501, 8.743], [5.322, 0.827, 9.233], [14.716, 6.424, 11.139], [12.067, 0.839, 12.425], [1.49, 1.428, 2.849], [10.337, 4.484, 3.705], [4.657, 5.618, 9.496]], "S": [[12.117, 0.444, 14.755], [0.898, 3.305, 3.913], [10.681, 13.616, 10.144], [6.874, 5.19, 14.293], [1.534, 0.992, 6.898], [0.976, 5.012, 9.744], [7.204, 0.949, 10.34], [2.97, 7.397, 3.24], [3.701, 1.197, 2.923], [2.234, 8.471, 14.613], [7.573, 5.358, 6.913], [12.546, 4.995, 3.875], [0.71, 8.512, 10.955], [4.36, 13.583, 9.421], [12.626, 1.405, 3.172], [8.725, 6.261, 10.082], [11.298, 5.881, 7.244], [0.517, 5.974, 13.242], [3.584, 7.6, 8.893], [9.8, 3.123, 5.401], [0.722, 1.489, 0.758], [9.454, 6.51, 4.044], [0.896, 14.23, 3.721], [13.296, 2.811, 6.567], [13.68, 2.548, 12.139]], "Te": [[12.913, 14.015, 7.27], [3.406, 2.488, 9.985], [8.853, 11.666, 13.646], [5.875, 10.757, 8.861], [3.038, 4.881, 6.349], [6.763, 8.781, 12.279], [9.215, 2.974, 1.865], [5.518, 1.459, 6.704], [6.295, 11.522, 14.763], [12.615, 4.443, 0.544], [7.598, 11.187, 3.782], [0.539, 11.973, 6.378], [4.487, 12.948, 5.617], [12.164, 6.107, 11.11], [8.322, 11.878, 9.429], [10.541, 11.186, 1.843], [13.965, 13.446, 11.792], [10.246, 2.536, 9.062], [8.618, 0.304, 3.99], [3.484, 10.259, 5.611], [3.85, 3.69, 12.929], [13.145, 9.621, 13.284], [8.417, 13.704, 7.181], [1.456, 11.559, 8.97], [11.729, 11.827, 4.37], [9.323, 9.068, 6.882], [12.219, 10.197, 9.215], [4.637, 0.309, 13.238], [9.975, 7.089, 0.155], [9.083, 8.489, 10.912], [8.879, 14.402, 13.426], [6.943, 13.484, 2.151], [5.869, 8.512, 1.288], [14.749, 9.597, 2.97], [0.084, 7.858, 7.049], [4.259, 6.293, 12.03], [9.744, 3.266, 12.575], [6.667, 1.602, 0.582], [5.734, 4.603, 3.729], [3.408, 11.551, 1.847], [1.745, 12.287, 14.543], [12.747, 11.706, 0.219], [13.915, 7.181, 1.919], [1.143, 0.447, 10.802], [3.096, 4.525, 0.724], [2.861, 11.34, 12.206], [5.539, 8.426, 5.407]]}}, "structure_relaxed_by_dft": {"cubic_cell_side_angstrom": 14.753, "positions_angstrom": {"Ge": [[11.394, 3.714, 7.077], [13.263, 1.924, 1.058], [4.714, 2.906, 1.996], [9.034, 4.623, 0.006], [3.066, 2.519, 7.267], [10.749, 0.048, 8.046], [2.398, 14.146, 5.575], [13.548, 3.109, 4.368], [7.088, 13.905, 11.314], [9.392, 6.507, 6.437], [4.459, 6.368, 2.159], [2.237, 9.262, 1.962], [7.374, 7.235, 14.309], [12.846, 12.717, 9.393], [14.656, 9.441, 9.064], [1.923, 6.429, 8.264], [3.336, 13.654, 11.235], [0.094, 7.889, 14.372], [9.141, 12.651, 4.774], [12.274, 4.07, 12.8], [6.912, 8.658, 7.75], [6.944, 6.509, 8.936], [5.363, 0.902, 9.038], [14.663, 6.406, 11.151], [12.113, 0.862, 12.385], [1.414, 1.408, 2.864], [10.374, 4.497, 3.869], [4.665, 5.561, 9.531]], "S": [[12.07, 0.432, 14.743], [0.937, 3.385, 3.822], [10.818, 13.593, 9.965], [6.867, 5.047, 14.191], [1.433, 1.108, 6.899], [0.938, 5.014, 9.729], [7.313, 1.11, 10.008], [2.927, 7.551, 3.303], [3.644, 1.143, 2.928], [2.276, 8.46, 14.614], [7.633, 5.298, 7.128], [12.557, 5.064, 3.96], [0.645, 8.513, 10.978], [4.46, 13.59, 9.234], [12.609, 1.474, 3.186], [8.77, 6.374, 10.293], [11.362, 5.926, 7.349], [0.531, 5.96, 13.243], [3.605, 7.622, 9.067], [9.863, 3.128, 5.584], [0.72, 1.473, 0.741], [9.404, 6.485, 4.185], [0.752, 14.322, 3.88], [13.4, 2.843, 6.581], [13.774, 2.556, 12.239]], "Te": [[12.979, 13.786, 6.883], [3.463, 2.474, 9.964], [8.366, 11.861, 13.55], [5.932, 10.814, 8.744], [3.021, 4.979, 6.423], [6.602, 8.79, 12.365], [9.2, 3.049, 2.081], [5.409, 1.6, 6.546], [5.694, 12.341, 14.376], [12.641, 4.466, 0.597], [7.389, 11.084, 3.538], [0.669, 12.002, 6.311], [5.154, 12.367, 4.66], [12.117, 6.031, 11.098], [8.437, 11.858, 9.361], [10.61, 9.928, 2.43], [13.947, 13.412, 11.788], [10.75, 2.412, 9.194], [8.666, 0.356, 4.123], [3.774, 10.125, 5.804], [3.468, 3.561, 12.891], [13.01, 9.471, 13.244], [8.286, 13.656, 7.127], [1.353, 11.629, 8.962], [11.536, 11.621, 4.468], [9.352, 9.029, 6.952], [12.189, 10.183, 9.184], [4.794, 0.006, 13.138], [9.932, 7.063, 0.089], [9.004, 8.635, 11.053], [8.958, 14.537, 13.191], [6.921, 14.093, 1.996], [5.873, 8.368, 1.347], [14.609, 9.73, 2.789], [0.2, 7.907, 7.018], [4.357, 6.08, 12.146], [9.763, 3.276, 12.62], [6.613, 1.703, 0.529], [5.625, 4.648, 3.736], [3.135, 11.764, 1.807], [1.475, 12.22, 14.341], [11.895, 11.236, 0.272], [13.92, 7.184, 1.933], [1.231, 0.441, 10.877], [2.955, 4.518, 0.803], [2.705, 11.237, 12.05], [5.578, 8.133, 5.547]]}}, "run_times": ["melt and quench on a learned NEP in LAMMPS, and an anneal on PET-MAD-S 1.6, 6 runs (100 atoms): 782 to 1,679 s each on 4 vCPUs (AMD EPYC, Intel Xeon).", "r²SCAN+rVV10 relaxation in VASP, 6 runs (100 atoms): 668 to 4,033 s each on 16 vCPUs (AMD EPYC).", "r²SCAN response to a field in VASP, with no result, 2 runs: 8,132 to 12,681 s each on 16 vCPUs (AMD EPYC).", "r²SCAN+rVV10 elastic constants in VASP, 6 runs (100 atoms): 1,230 to 1,555 s each on 16 vCPUs (AMD EPYC, Intel Xeon).", "HSE06 levels in VASP, 4 runs (100 atoms): 163 to 272 s each on 16 vCPUs (AMD EPYC).", "r²SCAN optical spectrum in VASP, 4 runs (100 atoms): 901 to 1,140 s each on 16 vCPUs (AMD EPYC).", "r²SCAN response to a field in VASP, 2 runs (100 atoms): 3,683 to 4,173 s each on 16 vCPUs (AMD EPYC).", "r²SCAN+rVV10 force constants in VASP, 2 runs (100 atoms): 810 to 1,158 s each on 16 vCPUs (AMD EPYC)."]}